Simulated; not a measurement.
{"formula": "Cs2UO4", "space_group": "I4/mmm", "property": "orbital make-up of the electronic states", "method": {"name": "r²SCAN, with Löwdin's projections of the states", "program": "our DFT code", "known_error": "In our tests on 61 crystals, our DFT code and VASP agreed within 0.05 eV on a centre and 1 point on a share nine times in ten, but another choice of orbitals often changes a share by 10 to 60% of itself, and typically moves a centre by 0.1 eV, or by 0.3 for an early metal's d and 0.7 for a metal's p."}, "notes": ["Our DFT code projects the states on free atoms' orbitals, made orthogonal by Löwdin's method, and our own script averages over energy, so counts and shares are approximate.", "A shell's centre is the mean energy of the middle 80% of its filled states, over all its element's atoms, and its marks are the means around their 10% and 90% points. Its count includes its share of the bonds, so a formally empty shell has one too.", "What a shell has below the lowest energy that is counted, as in the 2s bands of N, O and F, is left out, so its count can be short.", "Energies are from the valence-band top, and states are counted down to −12 eV, or −17 for Cs 5p. A shell may have gaps between its marks, so its centre is a mean and needn't be a level. Weight in a distant band can pull a mark far out, and the centre too.", "In reality the 5f states of U are much changed by spin–orbit coupling and by correlation, which are left out, so their figures are only a rough guide.", "The shares of the highest filled and the lowest empty state are means over any states that are degenerate with them. Those within 0.3 eV can differ, since a flatter band nearby can outweigh that state.", "The rest of the states lies in shells that aren't named, such as most elements' outer s, or in no orbital, as between the atoms. Most metals' empty p shells aren't projected on, so their neighbours' counts and shares take in part of that weight.", "The empty d shell of Cs isn't projected on, so the other atoms' shares take in part of that weight.", "The d shell of U is wide enough to take in part of the neighbours' states, so its weight in the filled states can be too high.", "These states are calculated without spin–orbit coupling, which would split Cs 5p.", "The remaining notes are on the crystal's structure and ground state.", "Where empty 5f levels set the gap, that in r²SCAN can be far narrower than a hybrid functional's, and we haven't tested it against measurement.", "With spin–orbit coupling a gap in r²SCAN is usually too narrow, so it needn't be nearer the real one than the gap without."], "structure": {"cell": {"a": 4.404, "c": 14.974}, "sites": [["Cs", "4e", 0, 0, 0.3445], ["U", "2a", 0, 0, 0], ["O", "4c", 0, 0.5, 0], ["O", "4e", 0, 0, 0.1284]], "relaxed_in": "r²SCAN", "starting_structure": "a calculated one from the Materials Project"}, "values": {"filled_shells": {"Cs 5p": {"electrons_per_atom": 5.9, "centre_eV": -7.42, "lower_mark_eV": -7.8, "upper_mark_eV": -6.5}, "U 6d": {"electrons_per_atom": 1.8, "centre_eV": -3.17, "lower_mark_eV": -6.0, "upper_mark_eV": -2.3}, "U 5f": {"electrons_per_atom": 2.5, "centre_eV": -1.96, "lower_mark_eV": -2.8, "upper_mark_eV": -0.8}, "O 2p": {"electrons_per_atom": 4.7, "centre_eV": -2.12, "lower_mark_eV": -3.5, "upper_mark_eV": -0.7}}, "shares_within_0.3_eV_of_the_valence_band_top_percent": {"O 2p": 79, "U 5f": 10, "the rest": 10}, "shares_within_0.3_eV_of_the_conduction_band_bottom_percent": {"U 5f": 99, "O 2p": 1, "the rest": 1}, "shares_of_the_highest_filled_state_percent": {"O 2p": 78, "U 5f": 11, "the rest": 11}, "shares_of_the_lowest_empty_state_percent": {"U 5f": 99, "the rest": 1}}, "ground_state": {"method": "r²SCAN", "program": "our DFT code", "energy_above_hull_meV_per_atom": 0, "magnetic_order": "none"}, "notes_on_the_results": {"notes": ["The highest energy at which Cs 5p holds most of the states is −7.05 eV, and the next band begins 2.95 eV above that."]}, "run_times": {"this_property": ["Our DFT code, r²SCAN single point with density of states (7 atoms, 6×6×6 k-mesh, 13×13×13 k-mesh for the density of states): 11 s on 16 vCPUs (AMD EPYC)."]}}